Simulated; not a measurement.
{"series": "Capture at the (-1/-2) level of Ca_Al in wurtzite AlN, alone and with a neighbouring defect", "what_changes": "the neighbour", "about": "These values are gathered from the members' own records, and the series may have further members that aren't given here. A pair of members is compared in the methods that have both. The methods disagree on it if two put it in opposite orders, each by more than any stated margin, and it's otherwise too close to tell if one is within that margin. Signs are counted likewise. A percentage is null where the mean size is within the margin. Agreement between methods doesn't show that they're right.", "quantities": [{"quantity": "the level above the valence band, in eV", "methods_and_checks": ["DFT, in supercells of 120 to 224 sites, with the screened hybrid HSE06, r²SCAN with 1/ε∞ of exact exchange (DD-r²SCAN), the middle-range hybrid HISS and plain r²SCAN. Each has its own band edges and its own curves, along the line between the two charges' minima. A small v is a vacancy. HSE06's levels passed their lab check, missing 55 measured ones, mostly in Si, Ge and GaN, by 0.13 eV on average (10% of the gap), while HISS's and r²SCAN's failed it. HSE06's differences within a host missed by 0.14 eV, nearly their own mean size, its only three in oxides were about 0.4 eV too shallow, and no gate oxide or silicon nitride was checked."], "members": [{"member": "Ca_Al–v_N", "note": "Its own record has further notes.", "HSE06": 5.21, "DD-r²SCAN": 5.87, "HISS": 5.84, "r²SCAN": 4.71}, {"member": "Ca_Al–H_i", "note": "-1 is never the stable charge. Its own record has further notes.", "HSE06": 2.82, "DD-r²SCAN": 3.31, "HISS": 3.21, "r²SCAN": 2.32}, {"member": "Ca_Al–Li_Al", "note": "-1 is never the stable charge. Its own record has further notes.", "DD-r²SCAN": 2.17, "HISS": 2.11, "r²SCAN": 1.14}, {"member": "Be_Al–Ca_Al", "note": "Its own record has further notes.", "HSE06": 2.13, "DD-r²SCAN": 2.69, "HISS": 2.61, "r²SCAN": 1.66}, {"member": "C_N–Ca_Al", "note": "Its own record has further notes.", "HSE06": 3.27, "DD-r²SCAN": 3.88, "HISS": 3.84, "r²SCAN": 2.78}, {"member": "Ca_Al–Mg_Al", "note": "Its own record has further notes.", "HSE06": 1.94, "DD-r²SCAN": 2.51, "HISS": 2.43, "r²SCAN": 1.47}, {"member": "Ca_Al–Ca_Al", "note": "Its own record has further notes.", "HSE06": 1.85, "DD-r²SCAN": 2.42, "HISS": 2.36, "r²SCAN": 1.37}, {"member": "Ca_Al–Ti_Al", "note": "Its own record has further notes.", "HSE06": 5.48, "DD-r²SCAN": 5.94, "HISS": 5.91, "r²SCAN": 4.9}, {"member": "Ca_Al–Zn_Al", "note": "Its own record has further notes.", "HSE06": 1.92, "DD-r²SCAN": 2.46, "HISS": 2.37, "r²SCAN": 1.5}, {"member": "Ca_Al–Ge_Al", "note": "-1 is never the stable charge. Its own record has further notes.", "HSE06": 4.74, "DD-r²SCAN": 5.3, "HISS": 5.23, "r²SCAN": 4.19}]}, {"quantity": "the mean of the two charges' relaxation energies, in eV", "methods_and_checks": ["DFT, in supercells of 120 to 224 sites, with the screened hybrid HSE06, r²SCAN with 1/ε∞ of exact exchange (DD-r²SCAN), the middle-range hybrid HISS and plain r²SCAN. Each has its own band edges and its own curves, along the line between the two charges' minima. A small v is a vacancy. These missed their lab check: 20 in HSE06, mostly in GaN, were too large by 0.17 eV on average (53% of their mean), as an offset and not a factor, though changes within a host were good to 28%."], "members": [{"member": "Ca_Al–v_N", "note": "Its own record has further notes.", "HSE06": 0.72, "DD-r²SCAN": 0.75, "HISS": 0.78, "r²SCAN": 0.71}, {"member": "Ca_Al–H_i", "note": "-1 is never the stable charge. Its own record has further notes.", "HSE06": 1.25, "DD-r²SCAN": 1.34, "HISS": 1.41, "r²SCAN": 1.14}, {"member": "Ca_Al–Li_Al", "note": "-1 is never the stable charge. Its own record has further notes.", "HSE06": 0.8, "DD-r²SCAN": 0.93, "HISS": 1.0, "r²SCAN": 0.56}, {"member": "Be_Al–Ca_Al", "note": "Its own record has further notes.", "DD-r²SCAN": 0.88, "r²SCAN": 0.72}, {"member": "C_N–Ca_Al", "note": "Its own record has further notes.", "HSE06": 0.95, "DD-r²SCAN": 1.02, "HISS": 1.06}, {"member": "Ca_Al–Mg_Al", "note": "Its own record has further notes.", "HSE06": 0.78, "DD-r²SCAN": 0.85, "r²SCAN": 0.65}, {"member": "Ca_Al–Ca_Al", "note": "Its own record has further notes.", "HSE06": 0.74, "DD-r²SCAN": 0.8, "HISS": 0.83, "r²SCAN": 0.61}, {"member": "Ca_Al–Ti_Al", "note": "Its own record has further notes.", "HSE06": 0.84, "HISS": 0.93, "r²SCAN": 0.78}, {"member": "Ca_Al–Zn_Al", "note": "Its own record has further notes.", "HSE06": 0.65, "DD-r²SCAN": 0.73, "HISS": 0.78, "r²SCAN": 0.54}, {"member": "Ca_Al–Ge_Al", "note": "-1 is never the stable charge. Its own record has further notes.", "HSE06": 1.52, "HISS": 1.7, "r²SCAN": 1.45}]}, {"quantity": "the classical barrier to capturing an electron, in eV, where the level is in the gap and the curves give one under 2.5", "methods_and_checks": ["DFT, in supercells of 120 to 224 sites, with the screened hybrid HSE06, r²SCAN with 1/ε∞ of exact exchange (DD-r²SCAN), the middle-range hybrid HISS and plain r²SCAN. Each has its own band edges and its own curves, along the line between the two charges' minima. A small v is a vacancy. These missed their lab check: half of 16 in HSE06 were 0.12 to 2.3 eV where the measured activation energy is under 0.09, so a high one doesn't show that the real capture is slow."], "members": [{"member": "Ca_Al–v_N", "note": "Its own record has further notes.", "HSE06": 0.04, "DD-r²SCAN": 0.0, "HISS": 0.0, "r²SCAN": 0.09}, {"member": "Ca_Al–H_i", "note": "-1 is never the stable charge. Its own record has further notes."}, {"member": "Ca_Al–Li_Al", "note": "-1 is never the stable charge. Its own record has further notes. HSE06's is over 2.5."}, {"member": "Be_Al–Ca_Al", "note": "Its own record has further notes."}, {"member": "C_N–Ca_Al", "note": "Its own record has further notes."}, {"member": "Ca_Al–Mg_Al", "note": "Its own record has further notes. HSE06's is over 2.5."}, {"member": "Ca_Al–Ca_Al", "note": "Its own record has further notes. HSE06's is over 2.5."}, {"member": "Ca_Al–Ti_Al", "note": "Its own record has further notes.", "DD-r²SCAN": 0.01, "HISS": 0.01}, {"member": "Ca_Al–Zn_Al", "note": "Its own record has further notes. HSE06's is over 2.5."}, {"member": "Ca_Al–Ge_Al", "note": "-1 is never the stable charge. Its own record has further notes.", "DD-r²SCAN": 0.09}]}, {"quantity": "the classical barrier to capturing a hole, in eV, where the level is in the gap and the curves give one under 2.5", "methods_and_checks": ["DFT, in supercells of 120 to 224 sites, with the screened hybrid HSE06, r²SCAN with 1/ε∞ of exact exchange (DD-r²SCAN), the middle-range hybrid HISS and plain r²SCAN. Each has its own band edges and its own curves, along the line between the two charges' minima. A small v is a vacancy. These missed their lab check: half of 16 in HSE06 were 0.12 to 2.3 eV where the measured activation energy is under 0.09, so a high one doesn't show that the real capture is slow."], "members": [{"member": "Ca_Al–v_N", "note": "Its own record has further notes. HSE06's is over 2.5."}, {"member": "Ca_Al–H_i", "note": "-1 is never the stable charge. Its own record has further notes. HSE06's, DD-r²SCAN's, HISS's and r²SCAN's rest on an extended curve."}, {"member": "Ca_Al–Li_Al", "note": "-1 is never the stable charge. Its own record has further notes. HSE06's is 0.2 to 0.5, by where the extension begins. DD-r²SCAN's and HISS's rest on an extended curve. In HSE06 the range of the hole's barrier includes an extension from a point at which two orbitals seem to mix, which tends to be too high."}, {"member": "Be_Al–Ca_Al", "note": "Its own record has further notes. HSE06's, DD-r²SCAN's, HISS's and r²SCAN's rest on an extended curve."}, {"member": "C_N–Ca_Al", "note": "Its own record has further notes. HSE06's, HISS's and r²SCAN's rest on an extended curve."}, {"member": "Ca_Al–Mg_Al", "note": "Its own record has further notes. HSE06's, DD-r²SCAN's, HISS's and r²SCAN's rest on an extended curve."}, {"member": "Ca_Al–Ca_Al", "note": "Its own record has further notes. HSE06's, DD-r²SCAN's and HISS's rest on an extended curve."}, {"member": "Ca_Al–Ti_Al", "note": "Its own record has further notes. HSE06's is over 2.5."}, {"member": "Ca_Al–Zn_Al", "note": "Its own record has further notes. HSE06's, DD-r²SCAN's, HISS's and r²SCAN's rest on an extended curve."}, {"member": "Ca_Al–Ge_Al", "note": "-1 is never the stable charge. Its own record has further notes. HSE06's is over 2.5."}]}]}